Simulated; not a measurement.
{"formula": "Zr4Se5S", "space_group": "C2/m", "property": "optical response and colour of a metal", "method": {"name": "r²SCAN", "program": "dft", "known_error": "In our tests on 21 metals, its reflectance near 633 nm missed the measured one by 4 percentage points in the median, but by 19 to 28 in copper, TiN and AuAl₂, and in an earlier test by 38 in VN."}, "notes": ["The spectrum is that of independent particles, without local fields or spin–orbit coupling. The free electrons' damping isn't calculated, but taken as 0.1 eV. The transitions between bands are smeared by 0.1 eV, and their lifetimes, which would smooth peaks and dips, are left out.", "A reflectance is a flat surface's at normal incidence, and the colour is that of its mirror reflection in daylight. They and ε are means over polarisations. The film is free-standing and has that mean ε, and the sunlight is AM1.5G. The sphere is far smaller than the wavelength, and a value for a range is a mean over photon energy.", "The lowest plasmon is taken as the first energy at which ε₁ rises through zero with an ε₂ under 2, or under 5 if that zero is sharp. The strongest peak of energy loss can lie far higher."], "values": {"unscreened_plasma_energy_of_free_electrons_eV": 2.65, "least_unscreened_plasma_energy_over_polarisations_eV": 0.94, "polarisation_of_plasmon_and_onset": "in the direction in which the crystal conducts best", "lowest_plasmon_eV": 1.0, "interband_onset_eV": null, "width_of_clear_window_above_plasmon_eV": 0.0, "reflectance_percent": {"450 nm": 39, "550 nm": 45, "633 nm": 52, "650 nm": 52}, "permittivity_at_633_nm": {"ε1": 2.5, "ε2": 19}, "interband_ε2": {"0.5 eV": 6.9, "0.75 eV": 0.99, "1 eV": 1.4, "1.25 eV": 12, "1.5 eV": 21, "2 eV": 18, "3 eV": 6.8, "5 eV": 8.1}, "colour_CIELAB": {"L*": 74, "a*": 1, "b*": 8, "C*": 8}, "sunlight_absorbed_by_an_opaque_piece_percent": 54, "daylight_through_a_10_nm_film_percent": 31, "width_of_hyperbolic_range_eV": 0.63, "absorption_of_a_small_sphere_in_water_um2_per_um3": {"400 to 700 nm": 21, "700 to 1350 nm": 3.8}, "mean_interband_ε2_from_800_to_2500_nm": 7.5}, "structure": {"cell": {"a": 16.512, "b": 3.777, "c": 7.512, "beta": 102.34}, "sites": [["Zr", "4i", 0.1565, 0, 0.5796], ["Zr", "4i", 0.5001, 0, 0.7293], ["Se", "2a", 0, 0, 0], ["Se", "4i", 0.3291, 0, 0.6763], ["Se", "4i", 0.3345, 0, 0.166], ["S", "2c", 0, 0, 0.5]], "relaxed_in": "r²SCAN", "starting_structure": "a calculated one from the Alexandria database"}, "ground_state": {"method": "r²SCAN", "program": "dft", "energy_above_hull_meV_per_atom": 48, "magnetic_order": "none"}, "notes_on_the_results": {"notes": ["The free electrons' plasma energy is 2.65 eV (3.9 along b, 2.3 at 3° from a and 0.9 nearly perpendicular to the ab plane). The plasmon is given for light polarised in the direction in which the crystal conducts best. With the transitions between bands, the lowest plasmon lies at 1.00 eV, where that polarisation's ε₁ rises through zero and ε₂, with the free electrons' part, is 2.9. With such a loss a zero counts only if its width is under a fifth of its energy, and this one's width is 0.13 eV, which depends on the assumed damping.", "Up to 8 eV, the mean ε₂ of the transitions between bands has local peaks of 23 at 1.7 eV and 8.6 at 5.2 eV. For light polarised in the direction in which the crystal conducts best, the ε₂ of the transitions between bands is already over 1 at 0.3 eV, the lowest energy that is looked at, so no onset is given. It is over 1 at the plasmon, so no clear window, in which it would stay under 1, opens there.", "At 633 nm, by axis, ε is −3.2 + 14i perpendicular to the bc plane, 2.0 + 16i along b and 8.7 + 27i along c. Depending on the polarisation, the reflectance runs from 48 to 55%, a contrast of 7 points.", "Between 0.5 and 5 eV, a small sphere of it in water absorbs with its most prominent peak at 0.93 eV, where its cross-section for each volume is 11 μm² per μm³ and ε is −3.1 + 3.0i for the polarisation that absorbs most. By 5 eV that cross-section has risen further, to 39. The sphere's plasmon needs ε₁ near −3.5 and a small ε₂.", "From 0.3 eV, the lowest energy that is looked at, to 0.93 eV the crystal is hyperbolic: ε₁ is negative for one polarisation and positive for another, and in both larger in size than ε₂. The loss matters least at 0.72 eV, where ε is −19 + 5.8i along b and 15 + 0.84i perpendicular to the ab plane. Its upper end is set by the negative ε₁, and just beyond it ε is −2.6 + 2.9i along b."]}, "run_times": {"this_property": ["r²SCAN single point with independent-particle optics (10 atoms, 288 k-points, 144-point k-mesh for the optics, 153 bands, k·p interpolation between the k-points): 45 s on 16 vCPUs (AMD EPYC)."]}}